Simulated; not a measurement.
{"material": "amorphous Nb₀.₆Ta₀.₄O₂.₅ on 4H-SiC", "family": "amorphous insulators on GaN and silicon carbide", "design": {"channel": "4H-SiC", "host": "Nb", "guest": "Ta", "share": 0.4, "nitrogen": 0}, "what": "one cell of amorphous Nb₀.₆Ta₀.₄O₂.₅", "formula": "Nb17Ta11O70", "method": "Quenched from the melt with the learned potential PET-MAD, which also gave the vibrations, and relaxed with its cell in r²SCAN (our DFT code). The gap with vibrations is from one snapshot, so its difference from the gap at rest is noisy. A gap is at Γ. It passes over one filled level for every 20 anions, and up to as many empty ones that are spread over fewer than ten atoms. The number of empty levels that are passed over is 0 in r²SCAN, 0 in HSE06, and in dielectric-dependent PBE0 0 at rest and 1 in the snapshot. So those four gaps may not all end on the same level. With no empty level passed over in each, and the same filled ones, the gaps would be 3.40, 4.40, 5.06 and 4.73 eV. Our DFT code is version 0.2.0, and VASP is version 6.6.1, in our patched build r10. PET-MAD gives forces in two ways, as the gradient of its energy and by a quicker direct prediction, which needn't agree with it. This cell was quenched with the gradient, and the glasses in the method's own check against measurements with the direct forces. The optical permittivity is from r²SCAN in VASP.", "check_against_measurements": {"summary": "Barriers for holes were compared with 18 photoemission values from three groups, mostly of simple oxides on GaN. A change of insulator within one group's values was 0.63 eV off, against 1.03 eV for predicting no change, but among the metal oxides alone it was hardly better than predicting no change. Barriers for electrons failed the same check (1.6 eV off, no better than no change), and oxynitrides, the interface's own dipole and the other properties are unchecked.", "properties": {"barrier for holes": {"bar": "missed, with an error in a change of 0.63 eV, where 0.5 was allowed and predicting no change gives 1.03", "least_change_taken_as_resolved": "0.65 eV"}}, "failed": {"barrier for electrons": "an error in a change of 1.63 eV, against a bar of 0.50 and 1.60 for predicting no change"}}, "known_limit": "Against 12 measured cases on GaN and SiC, ten of this method's conduction edges were within about 0.8 eV, as often high as low. MgO's was about 3 eV too low, and that of an oxide of Al and Ti 1.5 eV too high. So a change in the barrier for electrons between insulators was no better than predicting none.", "caveats": ["By our own rule, a cell is partly crystallised if its cations' strongest Bragg peak is over half a perfect crystal's. Glassy ones have 0.15 to 0.4 of it, and some lie between.", "The hybrid's gaps of these glasses can miss those of real films by about 2 eV either way. Silica's is 9.9 eV against a measured 8.9 (Afanas'ev and Stesmans, 2000), and MgO's barriers on GaN are 2.3 eV for holes and 0.1 for electrons, against a measured 1.2 and 2.8 (Supardan and colleagues, 2019)."], "quench_ps": 14.1, "partly_crystallised": false, "density_g_cm3": 5.054, "optical_permittivity_zz": 4.195, "gap_ev": {"r2scan": 3.397, "hse06": 4.404, "dielectric_dependent_pbe0": 5.065, "dielectric_dependent_pbe0_with_vibrations": 4.94}, "cations": {"Nb": {"anions_around": 5.235, "median_bond_angstrom": 1.93}, "Ta": {"anions_around": 5.818, "median_bond_angstrom": 1.961}}, "largest_force_left_ev_angstrom": 0.039, "structure_from_learned_potential": {"lattice_angstrom": [[11.583, 0.0, 0.0], [0.0, 11.583, 0.0], [0.0, 0.0, 11.583]], "sites_fractional": [["O", 0.1853, 0.6879, 0.74], ["O", 0.592, 0.6434, 0.0949], ["O", 0.6474, 0.9592, 0.1021], ["O", 0.1227, 0.297, 0.4367], ["Nb", 0.1699, 0.5841, 0.6273], ["O", 0.6327, 0.9697, 0.746], ["O", 0.9916, 0.228, 0.2401], ["Nb", 0.7539, 0.4176, 0.4763], ["Ta", 0.1567, 0.2253, 0.5847], ["O", 0.2657, 0.8597, 0.6019], ["O", 0.4734, 0.7875, 0.4915], ["Nb", 0.1002, 0.362, 0.2828], ["O", 0.6033, 0.3662, 0.0671], ["O", 0.6369, 0.7539, 0.6303], ["O", 0.8174, 0.5539, 0.0433], ["Nb", 0.492, 0.966, 0.1345], ["O", 0.2677, 0.4678, 0.6731], ["O", 0.4132, 0.7323, 0.728], ["Nb", 0.2971, 0.1911, 0.093], ["O", 0.4674, 0.4933, 0.2586], ["O", 0.7331, 0.1395, 0.3574], ["O", 0.2388, 0.5059, 0.9037], ["Ta", 0.2155, 0.6411, 0.9943], ["O", 0.9646, 0.986, 0.0237], ["Ta", 0.2859, 0.843, 0.7699], ["Nb", 0.5311, 0.3516, 0.2348], ["O", 0.6856, 0.3598, 0.2999], ["O", 0.435, 0.267, 0.1344], ["Nb", 0.8206, 0.2457, 0.2607], ["O", 0.1432, 0.9333, 0.7752], ["O", 0.3463, 0.6047, 0.0893], ["O", 0.414, 0.9348, 0.7948], ["O", 0.2961, 0.1409, 0.2612], ["Nb", 0.9706, 0.6496, 0.8015], ["Ta", 0.9078, 0.3585, 0.7476], ["Ta", 0.7018, 0.6513, 0.9686], ["O", 0.6361, 0.2107, 0.8409], ["O", 0.041, 0.3211, 0.6637], ["Nb", 0.5475, 0.824, 0.752], ["O", 0.1048, 0.8348, 0.3332], ["O", 0.25, 0.2537, 0.7208], ["O", 0.4907, 0.2461, 0.3559], ["Ta", 0.3015, 0.3714, 0.8235], ["Nb", 0.6391, 0.7246, 0.4656], ["Ta", 0.8132, 0.9375, 0.0788], ["O", 0.313, 0.7051, 0.312], ["O", 0.8124, 0.3282, 0.1237], ["O", 0.2681, 0.2752, 0.9539], ["O", 0.6062, 0.7688, 0.8873], ["O", 0.8188, 0.4245, 0.6256], ["O", 0.0137, 0.5544, 0.6624], ["O", 0.4366, 0.8168, 0.1457], ["O", 0.9668, 0.8996, 0.5123], ["O", 0.2724, 0.7739, 0.9283], ["O", 0.2975, 0.171, 0.5106], ["Ta", 0.3218, 0.8076, 0.4589], ["Nb", 0.379, 0.1062, 0.389], ["O", 0.8172, 0.6469, 0.834], ["O", 0.5113, 0.0626, 0.5005], ["Ta", 0.9088, 0.4215, 0.0246], ["O", 0.0541, 0.6667, 0.9372], ["O", 0.0825, 0.0872, 0.5994], ["O", 0.7651, 0.806, 0.4229], ["O", 0.4589, 0.3707, 0.8368], ["O", 0.5646, 0.6987, 0.3205], ["O", 0.878, 0.3516, 0.3906], ["O", 0.9783, 0.4588, 0.8679], ["O", 0.1498, 0.1118, 0.0967], ["O", 0.016, 0.4387, 0.1422], ["O", 0.976, 0.2534, 0.9808], ["O", 0.7694, 0.0291, 0.935], ["O", 0.2182, 0.3279, 0.192], ["O", 0.8894, 0.0006, 0.7381], ["O", 0.7938, 0.7892, 0.0256], ["O", 0.3871, 0.0583, 0.0474], ["O", 0.8566, 0.2126, 0.7613], ["Nb", 0.6365, 0.1564, 0.4885], ["Ta", 0.4638, 0.6577, 0.1938], ["O", 0.8781, 0.8927, 0.2322], ["O", 0.317, 0.9501, 0.3901], ["O", 0.7841, 0.3763, 0.8889], ["O", 0.6219, 0.5303, 0.8882], ["Nb", 0.62, 0.3661, 0.9113], ["O", 0.1344, 0.5111, 0.3375], ["Nb", 0.0132, 0.9435, 0.6703], ["Nb", 0.9384, 0.8276, 0.3686], ["O", 0.139, 0.6687, 0.1446], ["Nb", 0.9932, 0.1349, 0.0819], ["O", 0.9751, 0.7841, 0.7174], ["O", 0.2009, 0.6713, 0.4907], ["O", 0.9697, 0.6711, 0.3534], ["O", 0.4997, 0.0257, 0.2749], ["Nb", 0.7348, 0.0869, 0.792], ["O", 0.8366, 0.1073, 0.1582], ["O", 0.7252, 0.1168, 0.6065], ["O", 0.6995, 0.5686, 0.4647], ["Ta", 0.1418, 0.6738, 0.3036], ["O", 0.6359, 0.3224, 0.5244]]}, "structure_after_r2scan": {"lattice_angstrom": [[11.647, 0.181, -0.031], [0.181, 11.818, -0.026], [-0.031, -0.026, 11.197]], "sites_fractional": [["O", 0.195, 0.6809, 0.7387], ["O", 0.5942, 0.6498, 0.0916], ["O", 0.6575, 0.9535, 0.1113], ["O", 0.1177, 0.2897, 0.4489], ["Nb", 0.1756, 0.5794, 0.6223], ["O", 0.6167, 0.984, 0.7487], ["O", 0.9933, 0.2238, 0.2375], ["Nb", 0.7543, 0.415, 0.4822], ["Ta", 0.1522, 0.2151, 0.5954], ["O", 0.2556, 0.854, 0.5946], ["O", 0.4704, 0.7847, 0.4881], ["Nb", 0.0924, 0.3585, 0.2908], ["O", 0.5974, 0.3705, 0.0712], ["O", 0.6392, 0.7722, 0.6285], ["O", 0.8135, 0.5625, 0.0503], ["Nb", 0.5015, 0.9641, 0.1348], ["O", 0.2712, 0.4597, 0.6643], ["O", 0.4161, 0.7404, 0.7288], ["Nb", 0.2995, 0.1894, 0.0929], ["O", 0.4671, 0.4985, 0.2625], ["O", 0.7282, 0.1419, 0.3518], ["O", 0.2339, 0.5024, 0.8979], ["Ta", 0.2162, 0.6405, 0.9843], ["O", 0.9674, 0.9947, 0.0099], ["Ta", 0.2801, 0.8436, 0.7684], ["Nb", 0.5255, 0.3555, 0.2416], ["O", 0.6822, 0.3582, 0.3091], ["O", 0.4254, 0.2796, 0.1409], ["Nb", 0.8219, 0.244, 0.2611], ["O", 0.1336, 0.9269, 0.7784], ["O", 0.3576, 0.6095, 0.0722], ["O", 0.3999, 0.9408, 0.7907], ["O", 0.2997, 0.1434, 0.2625], ["Nb", 0.968, 0.6483, 0.7949], ["Ta", 0.9096, 0.3452, 0.766], ["Ta", 0.701, 0.6597, 0.9624], ["O", 0.6342, 0.2229, 0.8397], ["O", 0.052, 0.3135, 0.6938], ["Nb", 0.5413, 0.8373, 0.7494], ["O", 0.1131, 0.8193, 0.3381], ["O", 0.2656, 0.2476, 0.7181], ["O", 0.4876, 0.2479, 0.3674], ["Ta", 0.3044, 0.37, 0.8189], ["Nb", 0.6465, 0.7216, 0.4644], ["Ta", 0.8202, 0.9398, 0.0687], ["O", 0.318, 0.6989, 0.3023], ["O", 0.8077, 0.3294, 0.1249], ["O", 0.2716, 0.2785, 0.9537], ["O", 0.6033, 0.7798, 0.8884], ["O", 0.831, 0.4118, 0.6331], ["O", 0.0213, 0.5534, 0.6571], ["O", 0.4426, 0.8209, 0.1503], ["O", 0.965, 0.9052, 0.5043], ["O", 0.268, 0.7781, 0.9304], ["O", 0.2845, 0.1424, 0.517], ["Ta", 0.3208, 0.8049, 0.4485], ["Nb", 0.3798, 0.0971, 0.395], ["O", 0.8139, 0.6482, 0.8241], ["O", 0.5123, 0.0702, 0.5084], ["Ta", 0.9015, 0.4307, 0.0316], ["O", 0.0534, 0.6716, 0.9325], ["O", 0.0693, 0.0869, 0.6123], ["O", 0.775, 0.7916, 0.4152], ["O", 0.4601, 0.3814, 0.8349], ["O", 0.5715, 0.6936, 0.3204], ["O", 0.8801, 0.3461, 0.3931], ["O", 0.9716, 0.4672, 0.8767], ["O", 0.1523, 0.1168, 0.0849], ["O", 0.0029, 0.4397, 0.1605], ["O", 0.9746, 0.2628, 0.9708], ["O", 0.7618, 0.0362, 0.9362], ["O", 0.206, 0.323, 0.1941], ["O", 0.8738, 0.9914, 0.7348], ["O", 0.8007, 0.7951, 0.0124], ["O", 0.4004, 0.065, 0.0469], ["O", 0.8547, 0.2041, 0.7656], ["Nb", 0.6284, 0.1686, 0.4821], ["Ta", 0.4621, 0.6601, 0.1905], ["O", 0.8911, 0.895, 0.2257], ["O", 0.3233, 0.9461, 0.379], ["O", 0.7835, 0.3771, 0.8963], ["O", 0.6264, 0.5361, 0.8848], ["Nb", 0.6171, 0.375, 0.9112], ["O", 0.1364, 0.5016, 0.3544], ["Nb", 0.0037, 0.9412, 0.6707], ["Nb", 0.9434, 0.823, 0.3631], ["O", 0.147, 0.6458, 0.1418], ["Nb", 0.9943, 0.1406, 0.0712], ["O", 0.9747, 0.7798, 0.7082], ["O", 0.2116, 0.6649, 0.4848], ["O", 0.9754, 0.6662, 0.343], ["O", 0.507, 0.0266, 0.2783], ["Nb", 0.7252, 0.0936, 0.7878], ["O", 0.8433, 0.1094, 0.154], ["O", 0.719, 0.1236, 0.6031], ["O", 0.7036, 0.5668, 0.4804], ["Ta", 0.1429, 0.6578, 0.307], ["O", 0.6365, 0.3296, 0.5365]]}, "run_times": ["r²SCAN and HSE06 on the channel's crystal in our DFT code (8 atoms): 8 s on 16 vCPUs (Intel Xeon).", "melt and quench of the insulator on the channel with PET-MAD, 10 runs (278 atoms): 1,050 to 1,854 s each on 16 vCPUs (AMD EPYC).", "r²SCAN relaxation of the stack in our DFT code, 10 runs (374 atoms): 316 to 872 s each on 16 vCPUs (Intel Xeon).", "melt, quench and vibrations of the glass with PET-MAD, on its energy's gradient, 6 runs (98 atoms): 3,064 to 4,422 s each on 4 vCPUs (AMD EPYC).", "r²SCAN relaxation of the glass in our DFT code, 6 runs (98 atoms): 240 to 503 s each on 16 vCPUs (AMD EPYC, Intel Xeon).", "levels of the glass in our DFT code, once with HSE06 and twice with dielectric-dependent PBE0, 6 runs (98 atoms): 241 to 470 s each on 16 vCPUs (AMD EPYC, Intel Xeon)."]}